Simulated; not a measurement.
{"formula": "P2Se5", "space_group": "P2_1/c", "property": "the gap, split-off energies, and Rashba and valley splittings of an insulator", "method": {"name": "a study of the band edges with spin–orbit coupling, starting from the crystal as relaxed in r²SCAN+rVV10", "program": "dft", "settings": {"functional": "r2SCAN"}, "run_in": "r²SCAN with spin–orbit coupling", "as_run": ["The DFT code calculated the crystal again in r²SCAN with spin–orbit coupling, self-consistently and with no atom moved."], "in_general": "The DFT code finds the band edges self-consistently with spin–orbit coupling, on the ground state's structure. A Rashba or other linear coefficient is half the slope at which the spins' branches part, from where time reversal joins them. In r²SCAN, split-off energies lie typically 5% under the measurements in Carrier and Wei (arXiv:cond-mat/0403409). One giant Rashba splitting matches Sakano's photoemission (arXiv:1205.3005). The gaps are too narrow. The DFT code gives the levels and spins. Our own scripts take their differences and slopes, and take the crystal field out of a split-off energy by Hopfield's model."}, "notes": ["The DFT code calculated the crystal again in r²SCAN with spin–orbit coupling, self-consistently and with no atom moved.", "The crystal has an inversion, which with time reversal keeps every level twofold, so no band's spins are split."], "structure": {"cell": {"a": 6.954, "b": 20.427, "c": 5.768, "beta": 113.88}, "sites": [["P", "4e", 0.2228, 0.0475, 0.2989], ["P", "4e", 0.2289, 0.1661, 0.7131], ["Se", "4e", 0.0563, 0.692, 0.1417], ["Se", "4e", 0.0667, 0.6058, 0.432], ["Se", "4e", 0.2303, 0.055, 0.693], ["Se", "4e", 0.4906, 0.6916, 0.872], ["Se", "4e", 0.4885, 0.6053, 0.157]], "relaxed_in": "r²SCAN+rVV10", "starting_structure": "a measured one from the Crystallography Open Database"}, "values": {"band_gap_with_spin–orbit_coupling_in_r²SCAN_in_eV": 1.35, "split-off_energy_of_the_valence_edge_in_r²SCAN_in_eV": null, "spin_splitting_at_the_valence_edge_in_r²SCAN_in_meV": 0, "linear_coefficient_of_the_valence_edge's_spin_splitting_in_r²SCAN_in_eV_Å": 0, "share_of_Rashba's_pattern_in_the_valence_edge's_spins_in_r²SCAN_in_%": 0, "share_of_the_valence_edge's_spins_on_one_axis_in_r²SCAN_in_%": null, "overall_share_of_the_valence_edge's_spins_on_one_axis_in_r²SCAN_in_%": null, "split-off_energy_of_the_conduction_edge_in_r²SCAN_in_eV": null, "spin_splitting_at_the_conduction_edge_in_r²SCAN_in_meV": 0, "linear_coefficient_of_the_conduction_edge's_spin_splitting_in_r²SCAN_in_eV_Å": 0, "share_of_Rashba's_pattern_in_the_conduction_edge's_spins_in_r²SCAN_in_%": 0, "share_of_the_conduction_edge's_spins_on_one_axis_in_r²SCAN_in_%": null, "overall_share_of_the_conduction_edge's_spins_on_one_axis_in_r²SCAN_in_%": null, "valley_splitting_of_the_valence_edge_in_r²SCAN_in_meV": 0}, "notes_on_the_results": {"notes": ["Band gap with the coupling: 1.35 eV, indirect, from a point near k = (0.08, 0, −0.46) to a point near k = (0.08, 0, 0.42), against 1.36 eV without it. At the valence edge's k-point the direct gap is only 21 meV wider. Here k is in the reciprocal axes of the conventional cell.", "Without the coupling, neither edge is a threefold level that lies clear of the other bands, so no split-off energy is given."]}, "run_times": {"this_calculation": ["r²SCAN single point, 2 runs (28 atoms): 27 s (16 k-points) and 76 s (54 k-points) on 4 vCPUs (Intel Xeon 6975P-C).", "r²SCAN single point with band energies, 4 runs (28 atoms, 16 k-points): from 30 s (bands at 20 k-points) to 2.4 min (bands at 17 k-points) on 4 vCPUs, summing to 7.3 min.", "r²SCAN+SOC single point with band energies (28 atoms, 16 k-points, with a search for the band edges over many further k-points): 53 s on 16 vCPUs (Intel Xeon).", "Together these used 50 vCPU-minutes."]}}